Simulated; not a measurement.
{"formula": "RbBiCr4O14", "space_group": "P2_1/c", "property": "point defect", "of": {"defect": "F on O's site", "site": ["O", "4e", 0.3663, 0.5016, 0.7269]}, "method": {"name": "r²SCAN supercell at one k-point, searched from several starting structures in PBEsol, corrected for its size, and set against HSE06's band edges", "program": "VASP 6.6.1, with our DFT code for the band edges and the permittivity, and pydefect 0.10.1 for the correction"}, "notes": ["Charges from +1 to −1 were calculated, in a supercell of 160 atoms whose images lie 12.0 Å apart. There, at one mean-value k-point, away from Γ, VASP relaxed 13 defect structures with PBEsol, and then, with r²SCAN, the best at each charge that the defect held. A relaxation stops, often at its first step in the second functional, once it is predicted to gain under 4 meV more in the first or 8 meV in the second, and that gain is counted. One that runs out of steps may have up to 50 meV left. The size correction (after Kumagai and Oba) uses a static permittivity of 8 to 22 by axis. Of three sites it is on the one that is lowest at a charge of +1, by 0.18 and 0.85 eV in PBEsol. Its other charges were started only there, and on another site its levels may differ. Of the 14 sites that O has, only three were calculated.", "The band edges are HSE06's, by our DFT code, 3.4 eV apart. Aligned by the mean electrostatic potential, HSE06's valence-band top lies 0.57 eV below r²SCAN's, and its conduction-band bottom 0.41 eV above r²SCAN's, whose gap is 2.44 eV with the supercell's settings. These values leave out spin–orbit coupling, which narrows the ground state's gap by 0.06 eV. Unless it is said below, a deep level stays put while those edges move, so its depth changes by that edge's shift.", "Only the nearest neighbours are listed, so longer bonds may be left out."], "caution": "Some of these results are doubtful; see the notes after them.", "values": {"stable_charges": null, "transition_levels": null, "formation_energy_with_fermi_level_at_valence_band_top_eV": null, "formation_energy_with_fermi_level_in_mid_gap_eV": null}, "structure": {"cell": {"a": 8.88, "b": 17.04, "c": 8.3, "beta": 91.71}, "sites": [["Rb", "4e", -0.0029, 0.1234, 0.2639], ["Bi", "4e", 0.4913, 0.1245, 0.2911], ["Cr", "4e", 0.2341, 0.0518, 0.6315], ["Cr", "4e", 0.2695, 0.7033, 0.8377], ["Cr", "4e", 0.2846, 0.1845, 0.9159], ["Cr", "4e", 0.2984, 0.5589, 0.5871], ["O", "4e", 0.0566, 0.0476, 0.6387], ["O", "4e", 0.1267, 0.7066, 0.9466], ["O", "4e", 0.126, 0.2217, 0.8736], ["O", "4e", 0.1637, 0.5176, 0.4907], ["O", "4e", 0.2243, 0.6444, 0.6706], ["O", "4e", 0.2794, 0.1, 0.4705], ["O", "4e", 0.3035, 0.5369, 0.1335], ["O", "4e", 0.2933, 0.1607, 0.1086], ["O", "4e", 0.308, 0.7071, 0.2755], ["O", "4e", 0.3096, 0.1007, 0.7994], ["O", "4e", 0.3663, 0.5016, 0.7269], ["O", "4e", 0.4099, 0.6643, 0.9348], ["O", "4e", 0.4172, 0.2449, 0.8711], ["O", "4e", 0.4299, 0.5839, 0.4642]], "relaxed_in": "r²SCAN", "starting_structure": "a measured one from the Crystallography Open Database"}, "ground_state": {"method": "r²SCAN", "program": "our DFT code", "energy_above_hull_meV_per_atom": 1, "magnetic_order": "none"}, "notes_on_the_results": {"notes": ["The defect's levels aren't settled, since at a charge of −1 a run didn't finish or didn't settle.", "The study goes on without counting those runs of the defect, so none of the numbers below is settled. That leaves no calculated state at a charge of −1, though one there may be stable. It may lie far lower, so any formation energy below may be far too high, and any charge beyond those that were calculated is a guess. As the Fermi level rises through the gap, the defect's charge goes from +1 to 0. (+1/0) lies 2.02 eV above the valence-band top and 1.40 eV below the conduction-band bottom. A missing state could only deepen the donor level.", "At a charge of +1, it has 1 Cr at 1.73 Å, where O had 1 Cr at 1.62 Å. At a charge of 0, with one unpaired electron and 76% of the atoms' spin on one Cr, it has 1 Cr at 1.80 Å, where O had 1 Cr at 1.62 Å.", "Formation energy, not settled: 0.51 eV with the Fermi level in mid-gap (−1.20 eV at the valence-band top and 0.82 eV at the conduction-band bottom), with chemical potentials, counted from the elements at 0 K, of −2.09 eV for F and −0.01 eV for O, in equilibrium with solid Bi₂Cr₄O₁₅, solid RbCr₃O₈ from the Materials Project, solid RbBiCr₂O₈ from the Materials Project and solid BiF₃ from the Materials Project. By these energies the crystal can't form from O₂ at 1000 K and 1 bar (−1.10 eV for O), so the growth that needs the least of that gas is taken, whether or not it is the best. Where the energy is below zero, the defect would form until it had moved the Fermi level.", "At a charge of 0 the defect can capture a hole from the valence-band top, which frees 2.02 eV. Its luminescence isn't settled, since its levels aren't, so these numbers are only for information. The atoms then move, by 4.2 amu^½ Å in mass-weighted distance, and give 1.01 eV to phonons, so the emission peaks at 1.01 eV. Of that relaxation, 0.26 eV is the correction for the cell's size, mostly for the ions' polarisation beyond it. The motion and its forces are only those within the cell. By the forces that set off that motion, the phonons' mean energy is 73 meV, and so the Huang–Rhys factor is 14. That makes the band 0.64 eV wide at half its height in the cold, and 0.68 eV at 300 K. The two states' parabolas cross 0.25 eV up, which is the classical barrier to capture without light. Any error in HSE06's gap passes into these energies.", "At a charge of −1 the extra electrons spread widely from each of the search's usual starting structures that settled in PBEsol, whose conduction band lies too low. A DX centre isn't ruled out.", "The remaining notes are on the crystal's structure and ground state.", "Without spin–orbit coupling, a wide gap in r²SCAN of an oxide of Bi is typically within about 10% of the measured edge of absorption."], "on_the_method": {"known_error": "Twenty donors' levels were 0.15 eV from measured ones on average, but the seven deeper than 0.1 eV were 0.4 off and the worst 1.4; formation energies were 0.5 eV off for Schottky and Frenkel pairs, nearly all in halides, and a like calculation of neutral oxygen vacancies was 0.8 eV off."}}, "run_times": {"this_property": ["Our DFT code, r²SCAN single point (80 atoms, 8 k-points): 13 s on 16 vCPUs (AMD EPYC).", "Our DFT code, HSE06 single point with band energies (80 atoms, 4 k-points, bands at 3 k-points): 6.7 min on 32 vCPUs (AMD EPYC).", "Our DFT code, r²SCAN single point with band energies (80 atoms, 16 k-points, bands at 4 k-points): 65 s on 16 vCPUs (Intel Xeon).", "Our DFT code, r²SCAN DFPT Γ-point phonons, permittivity and Born charges with their ground state (80 atoms, 18 k-points, further k-points of its own for the field's response): 21 min on 16 vCPUs (AMD EPYC).", "pydefect, finite-size charge corrections, 13 runs: 2 to 3 s each on 4 vCPUs (AMD EPYC), summing to 29 s.", "Its runs, timed or not, include those on the perfect crystal, and any on an element, but not those behind its hull of competing phases."]}}